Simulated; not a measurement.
{"formula": "V2Pd3", "space_group": "I4/mmm", "property": "surface energy and work function", "of": {"face": "(0 0 1)", "termination": "Pd, with V at 1.83 Å beneath it as cut"}, "method": {"name": "r²SCAN on a slab", "program": "dft", "known_error": "In our r²SCAN tests on four faces of Fe and Ni, work functions were 0.25 to 1.0 eV too low, and Fe's mean surface energy matched measurement; other magnets' are untested."}, "notes": ["The slab was started in the crystal's magnetic order, and no other was tried at the face.", "The surface stress is rough: in our test on one face of a metal, it went from 0.8 to 1.9 N/m with the mesh and the thickness.", "The moments are sizes, for each element's outermost atoms, however deep those lie. Each is within a sphere whose radius is about 0.4 of its atom's shortest bond, so a change in that bond at the face changes the value by that alone.", "The cut breaks 52.9 Pd–Pd (2.85 to 2.86 Å) bonds per nm², for the two new faces together.", "The slab is bare and stoichiometric. A learned potential (PET-OMat) chose its cut and starting positions, from which r²SCAN relaxed it. A reconstruction may have been missed, and no other thickness was tried.", "The remaining notes are on the crystal's structure and ground state.", "r²SCAN can give a metal moments that are too large, or that the real one lacks, and can choose the wrong order.", "r²SCAN's large moments on V made several metals' volumes over 5% too large in our tests."], "caution": "The crystal's structure or ground state is in some doubt; see the notes after the results.", "values": {"surface_energy_J_per_m2": 1.31, "work_function_eV": 4.33, "tensile_surface_stress_averaged_over_directions_N_per_m": 0.9, "outer_atoms_move_out_from_slab_middle_A": {"Pd": -0.05}, "moment_within_spheres_of_topmost_atoms_μB": {"V": 1.66}, "their_moment_within_spheres_in_the_crystal_μB": {"V": 1.72}}, "structure": {"cell": {"a": 2.751, "c": 19.212}, "sites": [["V", "4e", 0, 0, 0.3998], ["Pd", "2a", 0, 0, 0], ["Pd", "4e", 0, 0, 0.1956]], "relaxed_in": "r²SCAN", "starting_structure": "a calculated one from the Alexandria database", "slab": {"atoms": 20, "thickness_A": 19.2, "surface_cell": {"a": 2.77, "b": 5.46, "gamma": 90.0}}}, "ground_state": {"method": "r²SCAN", "program": "dft", "energy_above_hull_meV_per_atom": 36, "magnetic_order": "antiferromagnetic"}, "notes_on_the_results": {"notes": ["The remaining notes are on the crystal's structure and ground state.", "In its magnetic order, a distortion strains the crystal by up to 0.8%, which is averaged out in the structure that is given."]}, "run_times": {"this_property": ["The learned potential PET-OMat, first guess at the structure, which DFT may not use (10 atoms): 8 s on 4 vCPUs (Intel Xeon).", "The learned potential PET-OMat, screening and relaxations of candidate slabs, 3 runs (at most 96 atoms): from 47 s (1 face) to 2.6 min (14 faces) on 16 vCPUs (AMD EPYC), summing to 4.4 min.", "r²SCAN relaxation in a fixed cell, 5 runs (spin-polarised, cell with vacuum): from 76 s (20 atoms, 91 k-points, 5 steps) to 6.1 min (30 atoms, 52 k-points, 5 steps) on 16 vCPUs (Intel Xeon), summing to 19 min.", "r²SCAN single point, 10 runs (spin-polarised): from 56 s (10 atoms, 1,440 k-points) to 7.7 min (30 atoms, 120 k-points, cell with vacuum) on 16 vCPUs (Intel Xeon), summing to 29 min.", "Together these used 14 vCPU-hours.", "These runs were for 5 cuts of its faces together."]}}